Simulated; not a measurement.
{"formula": "C15H13Cl3N3NdO", "space_group": "P-1", "property": "refractive index and optical absorption", "method": {"name": "r²SCAN+rVV10 by independent particles, moved to HSE06's gap, without excitons, local fields, phonons or spin–orbit coupling", "program": "our DFT code", "known_error": "In our tests on three crystals of molecules or rare-gas atoms the refractive index was 6 to 9% too high, partly because their relaxed cells are denser than the measured ones."}, "notes": ["Local fields, which are strong in a molecule or a molecular ion, would lower the index most along its bonds, and can halve the birefringence, though they hardly changed a carbonate's. The 4f electrons of Nd are held in the core, so every transition from or to them is missing, and the real crystal can absorb light below these onsets.", "The onsets rest on HSE06's gap, which is too narrow in such crystals, and leave out excitons, which lower a real edge and so take back much of that error, or reverse it. In our two tests, that gap lay 0.3 and 0.4 eV above the measured edge of absorption.", "Coordinates of k are in the reciprocal axes of the conventional cell.", "The remaining notes are on the crystal's structure and ground state.", "Nd is calculated as trivalent, with its 4f electrons held in the core, so their moment and levels are left out. Its PAW file is pslibrary's, regenerated with an added f projector that was set by agreement with VASP.", "The gap in r²SCAN+rVV10 is usually too narrow, but the 4f levels that are left out, above all Pr's and Tb's, can really lie inside a wide gap, and make the real one narrower still."], "values": {"refractive_index_at_long_wavelengths": 1.87, "electronic_permittivity": 3.51, "refractive_index_at_589_nm": 1.95, "refractive_index_at_589_nm_by_polarisation": {"at 13° from b": 1.65, "at 34° from c": 2.03, "at 22° from a": 2.14}, "birefringence_at_long_wavelengths": 0.394, "birefringence_at_589_nm": 0.489, "abbe_number": 13, "onset_of_direct_absorption_at_1_per_μm_eV": 3.55, "onset_above_band_gap_eV": 0.03, "onset_of_direct_absorption_at_10_per_μm_eV": 3.58, "direct_absorption_at_589_nm_per_μm": 0, "efficiency_of_an_ideal_solar_cell_0.5_μm_thick_by_direct_absorption_percent": 1.0}, "structure": {"cell": {"a": 9.702, "b": 9.798, "c": 10.178, "alpha": 94.22, "beta": 109.53, "gamma": 113.79}, "sites": [["N", "2i", 0.1299, 0.3594, 0.2104], ["N", "2i", 0.2049, 0.7519, 0.8891], ["N", "2i", 0.3353, 0.8083, 0.6898], ["H", "2i", 0.0459, 0.3021, 0.8561], ["H", "2i", 0.0423, 0.9188, 0.395], ["H", "2i", 0.1681, 0.0348, 0.5374], ["H", "2i", 0.162, 0.6847, 0.1967], ["H", "2i", 0.2002, 0.0444, 0.2146], ["H", "2i", 0.308, 0.8148, 0.4818], ["H", "2i", 0.3425, 0.3913, 0.9453], ["H", "2i", 0.309, 0.0907, 0.0268], ["H", "2i", 0.3583, 0.4376, 0.3737], ["H", "2i", 0.3951, 0.0946, 0.4674], ["H", "2i", 0.4077, 0.1654, 0.8926], ["H", "2i", 0.4599, 0.7608, 0.2762], ["H", "2i", 0.5079, 0.4729, 0.2153], ["Nd", "2i", 0.0274, 0.7258, 0.6232], ["C", "2i", 0.0429, 0.3266, 0.0675], ["C", "2i", 0.1172, 0.335, 0.9704], ["C", "2i", 0.1341, 0.7173, 0.9833], ["C", "2i", 0.2225, 0.7188, 0.124], ["C", "2i", 0.2852, 0.3859, 0.0212], ["C", "2i", 0.2925, 0.4113, 0.2583], ["C", "2i", 0.3307, 0.0851, 0.2418], ["C", "2i", 0.3666, 0.7937, 0.9328], ["C", "2i", 0.3757, 0.4284, 0.1681], ["C", "2i", 0.3881, 0.7606, 0.1684], ["C", "2i", 0.3926, 0.1128, 0.1367], ["C", "2i", 0.3965, 0.8356, 0.5892], ["C", "2i", 0.4392, 0.8315, 0.8259], ["C", "2i", 0.4384, 0.1128, 0.3821], ["C", "2i", 0.4622, 0.8, 0.0727], ["O", "2i", 0.1208, 0.9265, 0.4893], ["Cl", "2i", 0.0036, 0.5723, 0.3585], ["Cl", "2i", 0.0871, 1.0051, 0.7799], ["Cl", "2i", 0.2676, 0.2909, 0.5598]], "relaxed_in": "r²SCAN+rVV10", "starting_structure": "a measured one from the Crystallography Open Database"}, "ground_state": {"method": "r²SCAN+rVV10", "program": "our DFT code", "energy_above_hull_meV_per_atom": 191, "magnetic_order_without_4f_moments": "none"}, "notes_on_the_results": {"notes": ["Every transition is moved up by 0.66 eV, which makes the least direct gap 3.55 eV, as in HSE06. The band gap in HSE06 is 3.53 eV, and without phonons nothing is absorbed between the two.", "The transition across r²SCAN+rVV10's least direct gap, at the zone-boundary point k = (0, 0, 0.5), is allowed: its Kane energy 2|p|²/m is 1.25 eV, as a mean over polarisations.", "Some polarisation reaches 1 per μm at 3.55 eV, and at 3.81 eV all of them do, a spread of 0.26 eV. The first polarisation lies at 34° from a and the last at 5° from b, 90° apart.", "Up to 11 eV, the mean ε₂, smoothed by 0.1 eV, has peaks of 3.2 at 3.9 eV, 2.4 at 4.8 eV, 2.5 at 6.2 eV and 2.7 at 8.8 eV."]}, "run_times": {"this_property": ["Our DFT code, HSE06 single point with band energies (72 atoms, 12 k-points, bands at 7 k-points): 10 min on 32 vCPUs (Intel Xeon).", "Our DFT code, r²SCAN+rVV10 single point with independent-particle optics (72 atoms, 3×3×3 k-mesh, 323 bands, k·p interpolation between the k-points): 2.5 min on 16 vCPUs (Intel Xeon).", "Our DFT code, r²SCAN+rVV10 single point with independent-particle optics (72 atoms, 3×3×3 k-mesh, 1 k-point for the optics, 114 empty bands): 27 s on 16 vCPUs (AMD EPYC).", "Together these used 6.3 vCPU-hours."]}}